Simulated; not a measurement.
{"formula": "Y5RuIr2", "space_group": "Pbam", "property": "electric field gradients and quadrupole couplings", "method": {"name": "r²SCAN", "program": "dft", "known_error": "These runs use's own PAW data, which differ from the ground state's."}, "notes": ["The gradients are for atoms at rest. Vzz is the tensor's principal value of largest size. A coupling is the size of eQVzz/h, for the isotope's tabulated quadrupole moment Q (Stone, IAEA, INDC(NDS)-0833, 2021). A site's number counts its element's sites in the structure's order.", "Spin–orbit coupling is left out, which can move the gradients at and beside Ir. In our tests it moved some heavy elements' by next to nothing, and Bi's in Bi₂Se₃ by over half."], "caution": "Some of these results are doubtful; see the notes after them.", "structure": {"cell": {"a": 7.54, "b": 11.965, "c": 4.21}, "sites": [["Y", "2a", 0, 0, 0], ["Y", "4g", 0.1665, 0.2972, 0], ["Y", "4h", 0.1724, 0.5927, 0.5], ["Ru", "2c", 0, 0.5, 0], ["Ir", "4h", 0.0334, 0.8295, 0.5]], "relaxed_in": "r²SCAN", "starting_structure": "a calculated one from the Alexandria database"}, "values": {"sites": {"Y1": {"Vzz_1e21_V_per_m2": 7.07, "asymmetry": 0.08}, "Y2": {"Vzz_1e21_V_per_m2": 3.43, "asymmetry": 0.13}, "Y3": {"Vzz_1e21_V_per_m2": 1.39, "asymmetry": 0.98}, "Ru": {"Vzz_1e21_V_per_m2": -9.29, "asymmetry": 0.58, "isotope": "101Ru", "quadrupole_coupling_size_MHz": 103, "highest_NQR_line_MHz": 29.3}, "Ir": {"Vzz_1e21_V_per_m2": -7.11, "asymmetry": 0.23, "Vzz_axis": "at 78° to its shortest bond (to Y)", "isotope": "191Ir", "quadrupole_coupling_size_MHz": 140, "highest_NQR_line_MHz": 70.8}}}, "ground_state": {"method": "r²SCAN", "program": "dft", "energy_above_hull_meV_per_atom": 71, "magnetic_order": "none"}, "notes_on_the_results": {"notes": ["By Löwdin's projections in the DFT code, Ir's d orbitals hold 8.27 electrons, and dxy + dx²−y² − (dxz + dyz)/2 − dz² is −0.01, with z along the axis of Vzz. These counts move charge from anions to cations, so they compare only between sites with like neighbours, and to about 0.03 electron. A positive imbalance makes Vzz more positive, but uneven p orbitals, which aren't counted, often outweigh it.", "The gradient at Ir is less sure than the known error says.", "At Y1, Y2, Y3 and Ru, a coarser mesh of k-points may change the gradient by up to a quarter, or by 0.04 × 10²¹ V/m² where it is small.", "Where the asymmetry is near 1, Vzz's sign and axis say little."]}, "run_times": {"this_property": ["r²SCAN single point with electric field gradients (16 atoms, 480 k-points): 99 s on 4 vCPUs (Intel Xeon).", "r²SCAN single point with electric field gradients on a coarser k-mesh as a check (16 atoms, 240 k-points): 73 s on 4 vCPUs (Intel Xeon).", "r²SCAN single point (16 atoms, 240 k-points): 14 s on 16 vCPUs (AMD EPYC).", "Together these used 15 vCPU-minutes."]}}